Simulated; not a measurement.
{"formula": "K2NaCrF6", "space_group": "Fm-3m", "property": "band gap", "method": {"name": "HSE06, without phonons or spin–orbit coupling", "program": "dft", "known_error": "In our tests on 44 magnetic insulators of 3d metals, HSE06 missed the measured gap, mostly an edge of absorption, by 0.7 eV on average, and was usually too wide."}, "notes": ["Excitations within a partly filled d shell can absorb light far below this gap.", "The remaining notes are on the crystal's structure and ground state.", "r²SCAN+U can choose the wrong magnetic order, or give one to a crystal that really has none."], "caution": "The crystal's structure or ground state is in some doubt; see the notes after the results.", "structure": {"cell": {"a": 8.239}, "sites": [["K", "8c", 0.25, 0.25, 0.25], ["Na", "4a", 0, 0, 0], ["Cr", "4b", 0.5, 0.5, 0.5], ["F", "24e", 0.2682, 0, 0]], "relaxed_in": "r²SCAN+U (U = 1 eV on Cr)", "starting_structure": "a measured one from the Crystallography Open Database"}, "values": {"band_gap_eV": 5.89, "gap_type": "direct", "valence_top_at": "X", "conduction_bottom_at": "X", "least_direct_gap_eV": 5.89, "sizes_of_the_largest_moments_within_atomic_spheres_μB": {"Cr": 2.42}}, "ground_state": {"method": "r²SCAN+U", "program": "dft", "energy_above_hull_meV_per_atom": 0, "band_gap_eV": 4.15, "magnetic_order": "ferromagnetic", "kind_of_order_is_decided_in_this_method": false}, "notes_on_the_results": {"notes": ["Both edges belong to the majority spin.", "The remaining notes are on the crystal's structure and ground state.", "The magnetic order is undecided, since the lowest states are too close to rank with confidence.", "The gap depends on the order: in r²SCAN+U and on the same k-points, another state, with opposed spins and no net moment, has a gap that is 0.07 eV wider."]}, "run_times": {"this_property": ["HSE06 single point (10 atoms, 4×4×4 k-mesh, spin-polarised): 12 s on 16 vCPUs (AMD EPYC)."]}}